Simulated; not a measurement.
{"material": "amorphous Al₁O₀.₆N₀.₆ on Ge", "family": "amorphous insulators on silicon, germanium and other cubic channels", "design": {"channel": "Ge", "host": "Al", "guest": "Al", "share": 0.2, "nitrogen": 0.5}, "what": "one periodic stack of amorphous Al₁O₀.₆N₀.₆ and Ge(001), with two interfaces", "formula": "Al76Ge88N52O52", "method": "A stack is periodic, with two abrupt interfaces on Ge(001), and has no native oxide, interlayer, hydrogen or fixed charge. The insulator has just enough extra anions to take the electrons of the faces' cut bonds. The insulator was melted and quenched between the faces by the learned potential PET-MAD, with every mass set to 25 u, under restraints that keep the channel whole, its back bonds free of anions, the anions apart and the film unpolarised. Then r²SCAN relaxed it for up to about eight steps at one k-point, with the channel's inner planes held, and lined up the two sides by the potentials at their atoms. The insulator's edges are medians over 6 cells of the glass alone, which PET-MAD quenched and r²SCAN relaxed. They are from PBE0 with 1/ε∞ of exact exchange, in one snapshot of PET-MAD's zero-point and 300 K vibrations. The channel's edges are HSE06's at r²SCAN's lattice, with the valence edge raised as spin–orbit coupling raises r²SCAN's. The code is our DFT code, but for the channel's lattice and spin–orbit shift and the glass's ε∞, which are VASP's.", "check_against_measurements": {"summary": "This method failed its check, against internal photoemission from one group on 12 channels and photoemission from seven groups on silicon. Between channels, a change in the insulator's conduction edge over the channel's valence edge was 0.68 eV off (root mean square), where 0.5 was allowed and predicting no change gives 0.70. A change of insulator was 0.69 eV off for electrons, against 0.64, and 0.87 for holes, against 0.92. Without silica, both were about twice as far off as predicting no change. Against internal photoemission, the conduction edges of insulators other than silica lay 0.5 eV too low on silicon, on average, and 0.5 eV too high on germanium. Barriers for holes were 0.7 eV too high on average, and Al₂O₃'s and HfO₂'s on silicon 0.9 to 2.3 eV too high. Nine of the alloy channels weren't compared, SiGe among them. The channel's gap, which the barrier for electrons subtracts, is unchecked, as are the density, the permittivity and the bonds.", "properties": {}}, "caveats": ["The potential feels no long-range field, and it sets where the ions near the interface end up, and so the interface's dipole. Melting eight pairs again in r²SCAN moved their mean barriers by up to 0.7 eV, and the standard errors leave that out.", "A stack has a gap if r²SCAN gives it over 0.3 eV at its one k-point. The others are averaged in, and the mean is unsound if they are the majority.", "By our own rule, a cell is partly crystallised if its cations' strongest Bragg peak is over half a perfect crystal's. Glassy ones have 0.15 to 0.4 of it, and some lie between.", "The hybrid's gaps of these glasses can miss those of real films by about 2 eV either way. Silica's is 9.9 eV against a measured 8.9 (Afanas'ev and Stesmans, 2000)."], "against_photoemission": "This very pair wasn't compared. In the check's Al₂O₃ on Ge, the insulator's conduction edge over the channel's valence edge is 0.58 eV above one group's measured value, and the barrier for holes is 0.48 eV above what follows from that group's gap of the insulator. Nitrogen moves the valence edge, and this design may miss by another amount.", "this_stack": {"electron_barrier_ev": null, "hole_barrier_ev": null, "r2scan_gap_at_one_k_point_ev": 0.049}, "mean_of_all_stacks": {"electron_barrier_ev": null, "hole_barrier_ev": null, "percent_with_a_gap": 20.0}, "partly_crystallised": false, "strongest_bragg_peak_of_the_cations": 0.178, "mean_atom_of_the_channel_faces": {"bonds_to_insulator_anions": 1.875, "bonds_to_insulator_cations": 0.188, "bonds_along_the_face": 0.0, "share_with_under_four_bonds": 0.188}, "largest_force_left_ev_angstrom": 0.084, "quench_ps": 13.8, "structure_from_learned_potential": {"lattice_angstrom": [[11.361, 0.0, 0.0], [0.0, 11.361, 0.0], [0.0, 0.0, 32.944]], "sites_fractional": [["Ge", 0.0415, 0.0267, 0.4427], ["Ge", 0.233, 0.2469, 0.4318], ["Ge", 0.9666, 0.4729, 0.4382], ["Ge", 0.2574, 0.763, 0.4258], ["Ge", 0.5474, 0.0503, 0.4253], ["Ge", 0.7627, 0.2536, 0.424], ["Ge", 0.5217, 0.5421, 0.4386], ["Ge", 0.7468, 0.7413, 0.4371], ["Ge", 0.1201, 0.3862, 0.3902], ["Ge", 0.3805, 0.1409, 0.3882], ["Ge", 0.1269, 0.894, 0.389], ["Ge", 0.3869, 0.6345, 0.3879], ["Ge", 0.6253, 0.3893, 0.3905], ["Ge", 0.8938, 0.1174, 0.3897], ["Ge", 0.6425, 0.8837, 0.3897], ["Ge", 0.8769, 0.6242, 0.3919], ["Ge", 0.006, 0.2533, 0.3459], ["Ge", 0.2592, 0.0076, 0.3451], ["Ge", 0.0024, 0.7532, 0.3479], ["Ge", 0.253, 0.5048, 0.3468], ["Ge", 0.504, 0.2619, 0.3453], ["Ge", 0.7612, 0.0043, 0.3451], ["Ge", 0.5103, 0.761, 0.3457], ["Ge", 0.753, 0.507, 0.3458], ["Ge", 0.125, 0.125, 0.3017], ["Ge", 0.375, 0.375, 0.3017], ["Ge", 0.125, 0.625, 0.3017], ["Ge", 0.375, 0.875, 0.3017], ["Ge", 0.625, 0.125, 0.3017], ["Ge", 0.875, 0.375, 0.3017], ["Ge", 0.625, 0.625, 0.3017], ["Ge", 0.875, 0.875, 0.3017], ["Ge", 0.0, 0.0, 0.2586], ["Ge", 0.25, 0.25, 0.2586], ["Ge", 0.0, 0.5, 0.2586], ["Ge", 0.25, 0.75, 0.2586], ["Ge", 0.5, 0.0, 0.2586], ["Ge", 0.75, 0.25, 0.2586], ["Ge", 0.5, 0.5, 0.2586], ["Ge", 0.75, 0.75, 0.2586], ["Ge", 0.125, 0.375, 0.2155], ["Ge", 0.375, 0.125, 0.2155], ["Ge", 0.125, 0.875, 0.2155], ["Ge", 0.375, 0.625, 0.2155], ["Ge", 0.625, 0.375, 0.2155], ["Ge", 0.875, 0.125, 0.2155], ["Ge", 0.625, 0.875, 0.2155], ["Ge", 0.875, 0.625, 0.2155], ["Ge", 0.0, 0.25, 0.1724], ["Ge", 0.25, 0.0, 0.1724], ["Ge", 0.0, 0.75, 0.1724], ["Ge", 0.25, 0.5, 0.1724], ["Ge", 0.5, 0.25, 0.1724], ["Ge", 0.75, 0.0, 0.1724], ["Ge", 0.5, 0.75, 0.1724], ["Ge", 0.75, 0.5, 0.1724], ["Ge", 0.125, 0.125, 0.1293], ["Ge", 0.375, 0.375, 0.1293], ["Ge", 0.125, 0.625, 0.1293], ["Ge", 0.375, 0.875, 0.1293], ["Ge", 0.625, 0.125, 0.1293], ["Ge", 0.875, 0.375, 0.1293], ["Ge", 0.625, 0.625, 0.1293], ["Ge", 0.875, 0.875, 0.1293], ["Ge", 0.0002, 0.0033, 0.0835], ["Ge", 0.2427, 0.2547, 0.0904], ["Ge", 0.9925, 0.5098, 0.0881], ["Ge", 0.2447, 0.7521, 0.0827], ["Ge", 0.493, 0.0057, 0.0847], ["Ge", 0.7496, 0.2498, 0.0832], ["Ge", 0.4985, 0.4995, 0.0843], ["Ge", 0.7372, 0.7611, 0.0856], ["Ge", 0.1409, 0.3997, 0.0504], ["Ge", 0.3506, 0.1271, 0.047], ["Ge", 0.1255, 0.8817, 0.037], ["Ge", 0.3613, 0.6109, 0.0387], ["Ge", 0.6171, 0.3737, 0.0397], ["Ge", 0.9006, 0.154, 0.0378], ["Ge", 0.616, 0.8877, 0.0373], ["Ge", 0.8661, 0.6363, 0.0466], ["Ge", 0.0066, 0.3678, 0.9933], ["Ge", 0.1948, 0.0664, 0.9979], ["Ge", 0.9726, 0.765, 0.9988], ["Ge", 0.2559, 0.4763, 0.9839], ["Ge", 0.4608, 0.2561, 0.0021], ["Ge", 0.7841, 0.9983, 0.0026], ["Ge", 0.4739, 0.7532, 0.9967], ["Ge", 0.7507, 0.5079, 0.0021], ["Al", 0.2151, 0.9671, 0.7113], ["N", 0.171, 0.8612, 0.7509], ["Al", 0.7083, 0.9692, 0.7986], ["N", 0.2883, 0.2992, 0.4817], ["N", 0.5499, 0.6531, 0.8845], ["Al", 0.6552, 0.771, 0.6532], ["O", 0.6468, 0.359, 0.5075], ["O", 0.8543, 0.9541, 0.5474], ["N", 0.8086, 0.5556, 0.9039], ["Al", 0.4906, 0.6371, 0.7542], ["N", 0.4567, 0.3957, 0.8688], ["N", 0.5195, 0.1378, 0.531], ["O", 0.6145, 0.6176, 0.6537], ["Al", 0.4698, 0.8427, 0.5762], ["Al", 0.6495, 0.7857, 0.863], ["O", 0.5038, 0.7785, 0.6255], ["Al", 0.0622, 0.2865, 0.878], ["Al", 0.8893, 0.1093, 0.5578], ["O", 0.685, 0.3111, 0.9293], ["Al", 0.9818, 0.1086, 0.8072], ["Al", 0.5166, 0.6097, 0.6073], ["O", 0.057, 0.1423, 0.7609], ["N", 0.4224, 0.9974, 0.6034], ["O", 0.7463, 0.8048, 0.6096], ["Al", 0.8741, 0.5962, 0.8559], ["Al", 0.5107, 0.0373, 0.8562], ["Al", 0.7211, 0.9181, 0.5735], ["Al", 0.4474, 0.9106, 0.6521], ["Al", 0.8801, 0.4647, 0.6467], ["Al", 0.5439, 0.4563, 0.5297], ["O", 0.9949, 0.6571, 0.6673], ["Al", 0.5948, 0.3074, 0.8791], ["O", 0.0925, 0.0302, 0.6803], ["Al", 0.0989, 0.4002, 0.6952], ["O", 0.6585, 0.6264, 0.7486], ["N", 0.0301, 0.7454, 0.5409], ["N", 0.0102, 0.6868, 0.9533], ["Al", 0.1076, 0.5754, 0.6462], ["Al", 0.0416, 0.1575, 0.7079], ["N", 0.3997, 0.7066, 0.5618], ["Al", 0.0467, 0.7695, 0.9086], ["O", 0.6522, 0.6028, 0.9725], ["O", 0.7496, 0.0412, 0.9475], ["N", 0.4684, 0.5302, 0.7134], ["O", 0.7911, 0.2047, 0.5292], ["Al", 0.1258, 0.002, 0.5303], ["N", 0.1099, 0.4475, 0.9597], ["N", 0.5151, 0.1512, 0.9672], ["Al", 0.4831, 0.371, 0.7187], ["O", 0.3809, 0.3408, 0.6784], ["Al", 0.0401, 0.0014, 0.6266], ["O", 0.613, 0.3816, 0.6886], ["O", 0.4222, 0.1417, 0.8227], ["Al", 0.0842, 0.288, 0.6015], ["Al", 0.6464, 0.2009, 0.5053], ["N", 0.6543, 0.1512, 0.4528], ["N", 0.2926, 0.077, 0.7536], ["N", 0.7086, 0.172, 0.6795], ["Al", 0.8215, 0.9029, 0.9281], ["N", 0.5714, 0.1515, 0.8875], ["Al", 0.1665, 0.5432, 0.8551], ["O", 0.5199, 0.2544, 0.6133], ["N", 0.9349, 0.6711, 0.758], ["O", 0.3064, 0.8694, 0.8134], ["O", 0.0226, 0.1208, 0.5321], ["Al", 0.2739, 0.24, 0.6667], ["O", 0.715, 0.7968, 0.9131], ["Al", 0.2773, 0.067, 0.588], ["O", 0.8633, 0.4555, 0.5428], ["Al", 0.4655, 0.5498, 0.8509], ["Al", 0.7597, 0.4869, 0.5836], ["N", 0.0946, 0.3388, 0.5492], ["N", 0.8002, 0.7314, 0.8323], ["O", 0.6316, 0.645, 0.4555], ["O", 0.4061, 0.3558, 0.5469], ["O", 0.5181, 0.2463, 0.7453], ["O", 0.4803, 0.8034, 0.7507], ["O", 0.7339, 0.3497, 0.857], ["O", 0.9811, 0.8523, 0.6235], ["N", 0.2539, 0.7362, 0.478], ["O", 0.7252, 0.852, 0.7611], ["O", 0.0712, 0.1451, 0.899], ["O", 0.0313, 0.6176, 0.8782], ["N", 0.3754, 0.5101, 0.6185], ["O", 0.8511, 0.5854, 0.6126], ["Al", 0.8318, 0.3328, 0.8163], ["Al", 0.8885, 0.6437, 0.7058], ["O", 0.203, 0.5208, 0.6864], ["N", 0.614, 0.9237, 0.8395], ["Al", 0.8071, 0.3531, 0.5083], ["N", 0.4455, 0.5261, 0.4899], ["O", 0.8948, 0.4835, 0.816], ["N", 0.1678, 0.2586, 0.7048], ["O", 0.4546, 0.5514, 0.7986], ["N", 0.0469, 0.9304, 0.4862], ["Al", 0.3611, 0.6597, 0.5103], ["Al", 0.2084, 0.9793, 0.7917], ["O", 0.7951, 0.7456, 0.6804], ["Al", 0.1227, 0.664, 0.5042], ["N", 0.0347, 0.5398, 0.4819], ["O", 0.9599, 0.2452, 0.8315], ["Al", 0.414, 0.1207, 0.9232], ["Al", 0.135, 0.2194, 0.5122], ["O", 0.0646, 0.8002, 0.8246], ["Al", 0.9999, 0.526, 0.7788], ["N", 0.182, 0.8652, 0.8972], ["Al", 0.3435, 0.2906, 0.8406], ["O", 0.3197, 0.6533, 0.7544], ["Al", 0.6474, 0.1573, 0.9357], ["N", 0.2542, 0.2293, 0.6133], ["N", 0.1188, 0.1607, 0.4572], ["Al", 0.6491, 0.5355, 0.6989], ["Al", 0.5958, 0.9022, 0.7354], ["Al", 0.2932, 0.5161, 0.7813], ["N", 0.8725, 0.4381, 0.9719], ["O", 0.3268, 0.9132, 0.6824], ["O", 0.3429, 0.3398, 0.9718], ["Al", 0.3736, 0.2052, 0.518], ["N", 0.1417, 0.5772, 0.7978], ["O", 0.9577, 0.3816, 0.9004], ["Al", 0.0826, 0.001, 0.8845], ["Al", 0.0821, 0.7364, 0.7753], ["Al", 0.6422, 0.2968, 0.646], ["N", 0.257, 0.1069, 0.5336], ["N", 0.6918, 0.0577, 0.6024], ["O", 0.8168, 0.795, 0.4803], ["Al", 0.8765, 0.736, 0.6324], ["Al", 0.0933, 0.8016, 0.5874], ["N", 0.8591, 0.3564, 0.4565], ["O", 0.4106, 0.983, 0.8938], ["Al", 0.9157, 0.8555, 0.8378], ["Al", 0.6745, 0.035, 0.6561], ["O", 0.2946, 0.0318, 0.9554], ["N", 0.0419, 0.4196, 0.6409], ["Al", 0.3175, 0.9031, 0.9267], ["N", 0.6089, 0.5232, 0.573], ["Al", 0.0212, 0.4664, 0.5307], ["N", 0.394, 0.7776, 0.9508], ["O", 0.3365, 0.5254, 0.9358], ["N", 0.871, 0.8793, 0.981], ["N", 0.2999, 0.644, 0.8648], ["N", 0.1521, 0.9573, 0.5873], ["Al", 0.7751, 0.7105, 0.776], ["Al", 0.3563, 0.5053, 0.6746], ["Al", 0.2291, 0.7862, 0.8506], ["O", 0.1703, 0.674, 0.6111], ["Al", 0.6705, 0.1904, 0.7379], ["O", 0.8691, 0.9929, 0.81], ["Al", 0.3265, 0.3779, 0.9097], ["O", 0.4681, 0.9716, 0.4637], ["Al", 0.8611, 0.3609, 0.7265], ["Al", 0.308, 0.4361, 0.5084], ["N", 0.7801, 0.3533, 0.6221], ["Al", 0.287, 0.608, 0.5826], ["N", 0.9632, 0.1459, 0.6123], ["Al", 0.5425, 0.1077, 0.5873], ["N", 0.5969, 0.9123, 0.6792], ["Al", 0.5278, 0.986, 0.5104], ["O", 0.0084, 0.4195, 0.7394], ["Al", 0.3931, 0.658, 0.9129], ["Al", 0.804, 0.3929, 0.909], ["O", 0.3301, 0.2237, 0.8959], ["Al", 0.9757, 0.5336, 0.9327], ["N", 0.1976, 0.3856, 0.8688], ["N", 0.2299, 0.558, 0.5331], ["Al", 0.4541, 0.1219, 0.7707], ["N", 0.7825, 0.2808, 0.7656], ["O", 0.1069, 0.0323, 0.8288], ["N", 0.8179, 0.4969, 0.6981], ["O", 0.9267, 0.2497, 0.6917], ["Al", 0.2178, 0.2275, 0.7579], ["Al", 0.389, 0.3453, 0.6021], ["N", 0.9458, 0.8976, 0.8909], ["Al", 0.9295, 0.847, 0.5118], ["Al", 0.6824, 0.6408, 0.9218], ["Al", 0.3259, 0.8021, 0.7626], ["Al", 0.8475, 0.2147, 0.6447], ["N", 0.2954, 0.3452, 0.7844], ["N", 0.6063, 0.0492, 0.7613], ["N", 0.5898, 0.8862, 0.5441]]}, "structure_after_r2scan": {"lattice_angstrom": [[11.361, 0.0, 0.0], [0.0, 11.361, 0.0], [0.0, 0.0, 32.944]], "sites_fractional": [["Ge", 0.0427, 0.0136, 0.4413], ["Ge", 0.234, 0.2336, 0.431], ["Ge", 0.9676, 0.4598, 0.437], ["Ge", 0.2619, 0.7568, 0.4256], ["Ge", 0.5466, 0.0402, 0.4241], ["Ge", 0.761, 0.2444, 0.4226], ["Ge", 0.5221, 0.5306, 0.4371], ["Ge", 0.7453, 0.7312, 0.4355], ["Ge", 0.1219, 0.3757, 0.39], ["Ge", 0.3807, 0.1323, 0.3874], ["Ge", 0.1277, 0.8845, 0.3884], ["Ge", 0.3885, 0.6275, 0.3871], ["Ge", 0.6247, 0.3813, 0.3899], ["Ge", 0.8931, 0.1097, 0.3896], ["Ge", 0.6428, 0.8769, 0.3888], ["Ge", 0.8769, 0.615, 0.3916], ["Ge", 0.0034, 0.2483, 0.3458], ["Ge", 0.2565, 0.0031, 0.3447], ["Ge", 0.9996, 0.7479, 0.3474], ["Ge", 0.2495, 0.5008, 0.3466], ["Ge", 0.5013, 0.2579, 0.345], ["Ge", 0.7596, 0.0018, 0.3445], ["Ge", 0.5092, 0.7576, 0.3452], ["Ge", 0.7502, 0.5027, 0.3455], ["Ge", 0.125, 0.125, 0.3017], ["Ge", 0.375, 0.375, 0.3017], ["Ge", 0.125, 0.625, 0.3017], ["Ge", 0.375, 0.875, 0.3017], ["Ge", 0.625, 0.125, 0.3017], ["Ge", 0.875, 0.375, 0.3017], ["Ge", 0.625, 0.625, 0.3017], ["Ge", 0.875, 0.875, 0.3017], ["Ge", 0.0, 0.0, 0.2586], ["Ge", 0.25, 0.25, 0.2586], ["Ge", 0.0, 0.5, 0.2586], ["Ge", 0.25, 0.75, 0.2586], ["Ge", 0.5, 0.0, 0.2586], ["Ge", 0.75, 0.25, 0.2586], ["Ge", 0.5, 0.5, 0.2586], ["Ge", 0.75, 0.75, 0.2586], ["Ge", 0.125, 0.375, 0.2155], ["Ge", 0.375, 0.125, 0.2155], ["Ge", 0.125, 0.875, 0.2155], ["Ge", 0.375, 0.625, 0.2155], ["Ge", 0.625, 0.375, 0.2155], ["Ge", 0.875, 0.125, 0.2155], ["Ge", 0.625, 0.875, 0.2155], ["Ge", 0.875, 0.625, 0.2155], ["Ge", 0.0, 0.25, 0.1724], ["Ge", 0.25, 0.0, 0.1724], ["Ge", 0.0, 0.75, 0.1724], ["Ge", 0.25, 0.5, 0.1724], ["Ge", 0.5, 0.25, 0.1724], ["Ge", 0.75, 0.0, 0.1724], ["Ge", 0.5, 0.75, 0.1724], ["Ge", 0.75, 0.5, 0.1724], ["Ge", 0.125, 0.125, 0.1293], ["Ge", 0.375, 0.375, 0.1293], ["Ge", 0.125, 0.625, 0.1293], ["Ge", 0.375, 0.875, 0.1293], ["Ge", 0.625, 0.125, 0.1293], ["Ge", 0.875, 0.375, 0.1293], ["Ge", 0.625, 0.625, 0.1293], ["Ge", 0.875, 0.875, 0.1293], ["Ge", 0.0014, 0.0012, 0.0835], ["Ge", 0.2429, 0.2535, 0.0906], ["Ge", 0.9939, 0.5088, 0.0885], ["Ge", 0.2492, 0.7467, 0.0829], ["Ge", 0.4947, 0.0027, 0.0852], ["Ge", 0.7506, 0.2477, 0.0833], ["Ge", 0.4985, 0.4977, 0.0843], ["Ge", 0.737, 0.7606, 0.0854], ["Ge", 0.1377, 0.395, 0.0503], ["Ge", 0.3516, 0.1247, 0.0476], ["Ge", 0.1215, 0.8694, 0.0382], ["Ge", 0.3627, 0.6053, 0.0372], ["Ge", 0.615, 0.3674, 0.04], ["Ge", 0.898, 0.1464, 0.0375], ["Ge", 0.6161, 0.8871, 0.0363], ["Ge", 0.8631, 0.6301, 0.0469], ["Ge", 0.0047, 0.3579, 0.9943], ["Ge", 0.2039, 0.046, 0.9998], ["Ge", 0.9711, 0.7542, 0.9992], ["Ge", 0.2521, 0.4641, 0.9844], ["Ge", 0.4611, 0.2462, 0.0017], ["Ge", 0.7874, 0.9887, 0.0023], ["Ge", 0.4755, 0.7473, 0.9964], ["Ge", 0.7499, 0.4985, 0.003], ["Al", 0.218, 0.9458, 0.711], ["N", 0.1754, 0.8383, 0.75], ["Al", 0.7098, 0.9492, 0.7978], ["N", 0.2926, 0.2806, 0.4813], ["N", 0.5506, 0.6386, 0.8843], ["Al", 0.6587, 0.7502, 0.6525], ["O", 0.6512, 0.3407, 0.5069], ["O", 0.8582, 0.936, 0.5463], ["N", 0.8093, 0.5411, 0.9038], ["Al", 0.4925, 0.6128, 0.7539], ["N", 0.4567, 0.3801, 0.8694], ["N", 0.5244, 0.1179, 0.5302], ["O", 0.6179, 0.5974, 0.6529], ["Al", 0.4743, 0.8229, 0.5746], ["Al", 0.6503, 0.7698, 0.863], ["O", 0.507, 0.7578, 0.6241], ["Al", 0.0625, 0.2707, 0.8787], ["Al", 0.8952, 0.0902, 0.5563], ["O", 0.6849, 0.2981, 0.929], ["Al", 0.9827, 0.0911, 0.8068], ["Al", 0.5216, 0.5896, 0.6065], ["O", 0.0568, 0.1227, 0.7602], ["N", 0.4272, 0.9765, 0.6018], ["O", 0.7496, 0.7847, 0.6088], ["Al", 0.8754, 0.5788, 0.8559], ["Al", 0.5136, 0.0216, 0.8561], ["Al", 0.7254, 0.8977, 0.5722], ["Al", 0.4507, 0.8901, 0.6506], ["Al", 0.8846, 0.4439, 0.6459], ["Al", 0.5477, 0.438, 0.5285], ["O", 0.9974, 0.634, 0.6662], ["Al", 0.5951, 0.2929, 0.8793], ["O", 0.0941, 0.0097, 0.6799], ["Al", 0.1027, 0.3801, 0.6947], ["O", 0.6612, 0.6042, 0.7483], ["N", 0.0335, 0.7299, 0.5393], ["N", 0.011, 0.6749, 0.9538], ["Al", 0.1115, 0.5546, 0.6451], ["Al", 0.045, 0.1376, 0.7075], ["N", 0.4029, 0.6881, 0.5601], ["Al", 0.0473, 0.7549, 0.9089], ["O", 0.6538, 0.5916, 0.9724], ["O", 0.7516, 0.0287, 0.9468], ["N", 0.4743, 0.5081, 0.7122], ["O", 0.7964, 0.1854, 0.5275], ["Al", 0.1301, 0.9812, 0.5288], ["N", 0.1075, 0.4354, 0.959], ["N", 0.516, 0.1403, 0.9671], ["Al", 0.4874, 0.349, 0.7163], ["O", 0.3843, 0.3216, 0.6757], ["Al", 0.0439, 0.9807, 0.6259], ["O", 0.6174, 0.3602, 0.6867], ["O", 0.4254, 0.1242, 0.822], ["Al", 0.0891, 0.2672, 0.6006], ["Al", 0.6502, 0.1831, 0.5045], ["N", 0.6537, 0.14, 0.4515], ["N", 0.2936, 0.0556, 0.7531], ["N", 0.7142, 0.1498, 0.6785], ["Al", 0.8227, 0.89, 0.9279], ["N", 0.5721, 0.1363, 0.8877], ["Al", 0.1656, 0.5257, 0.8564], ["O", 0.5244, 0.2329, 0.6126], ["N", 0.937, 0.6509, 0.7574], ["O", 0.3078, 0.8475, 0.8129], ["O", 0.029, 0.1013, 0.5314], ["Al", 0.2772, 0.2187, 0.666], ["O", 0.7168, 0.7825, 0.9128], ["Al", 0.2813, 0.0456, 0.5868], ["O", 0.8687, 0.4347, 0.5419], ["Al", 0.4645, 0.5343, 0.8515], ["Al", 0.7641, 0.4654, 0.5825], ["N", 0.0998, 0.3188, 0.5484], ["N", 0.8017, 0.7141, 0.8318], ["O", 0.6301, 0.6354, 0.4537], ["O", 0.4102, 0.3366, 0.5465], ["O", 0.5182, 0.2225, 0.7423], ["O", 0.4813, 0.7796, 0.7496], ["O", 0.7325, 0.334, 0.8562], ["O", 0.9842, 0.8316, 0.6229], ["N", 0.2561, 0.7169, 0.4768], ["O", 0.7267, 0.8315, 0.7603], ["O", 0.0729, 0.1281, 0.8982], ["O", 0.0319, 0.6026, 0.8785], ["N", 0.38, 0.4921, 0.6174], ["O", 0.8544, 0.5644, 0.6115], ["Al", 0.8314, 0.3143, 0.8162], ["Al", 0.8912, 0.6225, 0.7052], ["O", 0.2069, 0.5007, 0.6852], ["N", 0.6145, 0.9066, 0.8387], ["Al", 0.8111, 0.3349, 0.5071], ["N", 0.4488, 0.5074, 0.489], ["O", 0.8951, 0.4654, 0.8156], ["N", 0.172, 0.2382, 0.7044], ["O", 0.4554, 0.5314, 0.7989], ["N", 0.0505, 0.913, 0.4843], ["Al", 0.3632, 0.6401, 0.5089], ["Al", 0.2097, 0.9572, 0.7913], ["O", 0.7988, 0.7251, 0.6794], ["Al", 0.125, 0.6458, 0.5031], ["N", 0.0387, 0.5211, 0.4814], ["O", 0.9593, 0.227, 0.831], ["Al", 0.4189, 0.1069, 0.9226], ["Al", 0.141, 0.1999, 0.5113], ["O", 0.0657, 0.7834, 0.8236], ["Al", 0.0012, 0.5059, 0.7788], ["N", 0.1829, 0.8497, 0.8968], ["Al", 0.3443, 0.2736, 0.8418], ["O", 0.3213, 0.6286, 0.7536], ["Al", 0.6486, 0.1444, 0.936], ["N", 0.2583, 0.2075, 0.6123], ["N", 0.1206, 0.147, 0.4563], ["Al", 0.6516, 0.5143, 0.6982], ["Al", 0.5965, 0.8803, 0.7349], ["Al", 0.2931, 0.495, 0.7828], ["N", 0.8712, 0.4289, 0.9725], ["O", 0.3286, 0.9002, 0.6799], ["O", 0.3404, 0.3272, 0.9716], ["Al", 0.3785, 0.1853, 0.5167], ["N", 0.142, 0.5585, 0.7982], ["O", 0.9557, 0.3632, 0.9003], ["Al", 0.0839, 0.9843, 0.8839], ["Al", 0.0843, 0.7155, 0.7754], ["Al", 0.6479, 0.2747, 0.6446], ["N", 0.2623, 0.0858, 0.5323], ["N", 0.6951, 0.0362, 0.6016], ["O", 0.8178, 0.7815, 0.4788], ["Al", 0.8798, 0.7147, 0.6315], ["Al", 0.0956, 0.7823, 0.5863], ["N", 0.8591, 0.3439, 0.4551], ["O", 0.4105, 0.9693, 0.8929], ["Al", 0.9174, 0.8376, 0.8374], ["Al", 0.6788, 0.0127, 0.6551], ["O", 0.2977, 0.016, 0.9561], ["N", 0.0468, 0.3989, 0.6399], ["Al", 0.3189, 0.8897, 0.9259], ["N", 0.6132, 0.5036, 0.5721], ["Al", 0.0264, 0.446, 0.5297], ["N", 0.396, 0.7654, 0.95], ["O", 0.3349, 0.5119, 0.9361], ["N", 0.8729, 0.8696, 0.9806], ["N", 0.3017, 0.626, 0.8645], ["N", 0.1555, 0.9375, 0.5863], ["Al", 0.777, 0.6903, 0.7757], ["Al", 0.3601, 0.4864, 0.6737], ["Al", 0.2306, 0.768, 0.851], ["O", 0.173, 0.6541, 0.6099], ["Al", 0.6727, 0.169, 0.737], ["O", 0.8706, 0.9742, 0.8088], ["Al", 0.3248, 0.362, 0.9111], ["O", 0.469, 0.9582, 0.4626], ["Al", 0.8638, 0.3404, 0.726], ["Al", 0.3122, 0.417, 0.508], ["N", 0.7855, 0.3321, 0.6208], ["Al", 0.291, 0.5898, 0.5814], ["N", 0.9668, 0.1247, 0.6111], ["Al", 0.547, 0.0864, 0.5861], ["N", 0.5993, 0.891, 0.6784], ["Al", 0.5327, 0.9667, 0.5087], ["O", 0.0114, 0.4006, 0.7387], ["Al", 0.3935, 0.6427, 0.9135], ["Al", 0.8045, 0.3793, 0.9097], ["O", 0.3308, 0.2078, 0.8961], ["Al", 0.974, 0.5219, 0.9342], ["N", 0.1977, 0.369, 0.8692], ["N", 0.2339, 0.5398, 0.5319], ["Al", 0.4545, 0.1015, 0.7702], ["N", 0.7826, 0.2619, 0.7648], ["O", 0.1088, 0.0144, 0.8278], ["N", 0.8205, 0.4759, 0.697], ["O", 0.9308, 0.23, 0.6908], ["Al", 0.2195, 0.207, 0.7584], ["Al", 0.3947, 0.3262, 0.6019], ["N", 0.9472, 0.8821, 0.8902], ["Al", 0.9328, 0.8305, 0.5099], ["Al", 0.6832, 0.6266, 0.9218], ["Al", 0.3277, 0.777, 0.763], ["Al", 0.8527, 0.1939, 0.6438], ["N", 0.2954, 0.3253, 0.7852], ["N", 0.6075, 0.0281, 0.7602], ["N", 0.5941, 0.8664, 0.5424]]}, "definitions": "The barrier for holes is the channel's valence edge less the insulator's, and that for electrons is the insulator's conduction edge less the channel's. By our own rule, the glass's valence edge passes over one filled level for every 20 anions, which in oxides usually puts it 0.2 to 0.7 eV under the highest, and with nitrogen can put it further. Its conduction edge passes over up to as many empty levels that are spread over fewer than ten atoms.", "notes_on_the_results": {"why_null": "Most of this design's stacks have no gap, so charge can cross their interfaces and pin the line-up. The mean barriers are left null, as are those of each stack with no gap."}, "run_times": ["r²SCAN and HSE06 on the channel's crystal in our DFT code (8 atoms): 44 s on 16 vCPUs (Intel Xeon).", "melt, quench and vibrations of the glass with PET-MAD, 6 runs (132 atoms): 2,852 to 2,933 s each on 4 vCPUs (AMD EPYC).", "r²SCAN relaxation of the glass in our DFT code, 6 runs (132 atoms): 133 to 817 s each on 16 vCPUs (AMD EPYC, Intel Xeon).", "levels of the glass in our DFT code, once with HSE06 and twice with dielectric-dependent PBE0, 6 runs (132 atoms): 118 to 254 s each on 16 vCPUs (AMD EPYC, Intel Xeon).", "melt and quench of the insulator on the channel with PET-MAD, 10 runs (268 atoms): 638 to 1,777 s each on 16 vCPUs (AMD EPYC, Intel Xeon).", "r²SCAN relaxation of the stack in our DFT code, 10 runs (268 atoms): 282 to 607 s each on 16 vCPUs (AMD EPYC, Intel Xeon)."]}